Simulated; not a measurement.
{"formula": "BaZnPF", "space_group": "P4/nmm", "property": "point defect", "of": {"defect": "C on P's site"}, "method": {"name": "r²SCAN supercell at one k-point, searched from several starting structures in PBEsol, corrected for its size, and set against HSE06's band edges", "program": "VASP 6.6.1, with our DFT code for the band edges and the permittivity, and pydefect 0.10.1 for the correction", "known_error": "Twenty-four acceptors' levels were 0.26 eV from measured ones on average, and mostly too deep, and localised holes were up to 0.8 eV too deep; formation energies were 0.5 eV off for Schottky and Frenkel pairs, nearly all in halides, and a like calculation of neutral oxygen vacancies was 0.8 eV off."}, "notes": ["Charges from +1 to −1 were calculated, in a supercell of 64 atoms whose images lie 11.7 Å apart. There, at one mean-value k-point, away from Γ, VASP relaxed seven defect structures with PBEsol, and then, with r²SCAN, the best at each charge that the defect held. A relaxation stops, often at its first step in the second functional, once it is predicted to gain under 4 meV more in the first or 8 meV in the second, and that gain is counted. One that runs out of steps may have up to 50 meV left. The size correction (after Kumagai and Oba) uses a static permittivity of 12.8 to 17.4 by axis.", "F₂ is taken as no richer than at 1000 K and 1 bar, and all else is at 0 K.", "Only the nearest neighbours are listed, so longer bonds may be left out."], "caution": "Some of these results are doubtful; see the notes after them.", "values": {"host_band_gap_eV": 1.23, "stable_charges": [0, -1], "further_charges_may_be_stable": true, "transition_levels": [{"charges": "0/-1", "above_valence_band_eV": 0.65, "below_conduction_band_eV": 0.58, "kind": "hole localised at the defect"}], "formation_energy_with_fermi_level_at_valence_band_top_eV": {"0": 2.89, "-1": 3.53}, "formation_energy_with_fermi_level_in_mid_gap_eV": 2.89, "growth_for_these_energies": {"favours_the_defect": "most", "chemical_potentials_from_elements_at_0_K_eV": {"C": 0.0, "P": -1.37}, "in_equilibrium_with": ["elemental C", "solid BaF₂ from the Materials Project", "solid BaZn₁₃ from the Materials Project", "solid Ba₂ZnP₂ (structure by analogy)"]}, "unpaired_electrons": {"0": 1, "-1": 0}}, "structure": {"origin_choice": 2, "cell": {"a": 4.141, "c": 9.497}, "sites": [["Ba", "2c", 0.25, 0.25, 0.3312], ["Zn", "2a", 0.75, 0.25, 0], ["P", "2c", 0.25, 0.25, 0.8531], ["F", "2b", 0.75, 0.25, 0.5]], "relaxed_in": "r²SCAN", "starting_structure": "a measured one from the Crystallography Open Database"}, "ground_state": {"method": "r²SCAN", "program": "our DFT code", "energy_above_hull_meV_per_atom": 0, "magnetic_order": "none"}, "notes_on_the_results": {"notes": ["Aligned by the mean electrostatic potential, HSE06's valence-band top lies 0.29 eV below r²SCAN's, and its conduction-band bottom 0.20 eV above r²SCAN's, whose gap is 0.74 eV with the supercell's settings. Unless it is said below, a deep level stays put while those edges move, so its depth changes by that edge's shift.", "At the level (0/−1) the hole is localised on a single C (one with 4 Ba and 4 Zn neighbours). Its energy is taken from the orbital that it empties, in the distorted cell with that orbital filled, since r²SCAN would spread it out, and moves with the valence-band top from r²SCAN to HSE06. In our tests holes that spread this far over their neighbours came out 0.2 to 0.3 eV too deep in a cell of the usual size. It isn't known whether the defect can turn positive, since no starting structure put a second hole into the first one's distortion.", "At a charge of −1, it has 4 Zn at 2.14 Å and 4 Ba at 3.46 Å, where P had 4 Zn at 2.50 Å and 4 Ba at 3.41 Å. At a charge of 0 the defect has the localised hole. 39% of its orbital is on one C. The C's 4 bonds to Zn, of 2.14 Å, shorten by 0.02 Å, and its 4 bonds to Ba, of 3.46 Å, lengthen by 0.18 Å. The C moves 0.21 Å relative to those neighbours.", "The following capture's numbers are only for information, and aren't settled, since the carrier is loosely trapped, and in GaN such a one's emission came out 0.8 eV too low. At a charge of 0 the defect can capture an electron from the conduction-band bottom, which frees 0.58 eV. The atoms then move, by 2.1 amu^½ Å in mass-weighted distance, and give 0.37 eV to phonons, so the emission peaks at 0.21 eV. Of that relaxation, 0.15 eV is the correction for the cell's size, mostly for the ions' polarisation beyond it. The motion and its forces are only those within the cell. By the forces that set off that motion, the phonons' mean energy is 25 meV, and so the Huang–Rhys factor is 15. That makes the band 0.23 eV wide at half its height in the cold, and 0.34 eV at 300 K. The two states' parabolas cross 0.03 eV up, which is the classical barrier to capture without light. Any error in HSE06's gap passes into these energies.", "The remaining notes are on the crystal's structure and ground state.", "At its size, the gap in r²SCAN is typically 20 to 40% too narrow, by our tests, and can be under half the real one."]}, "run_times": {"this_property": ["Our DFT code, r²SCAN single point (8 atoms, 64 k-points): 8 s on 4 vCPUs (AMD EPYC).", "Our DFT code, HSE06 single point (8 atoms, 147 k-points): 25 s on 16 vCPUs (Intel Xeon).", "Our DFT code, r²SCAN single point with band energies (8 atoms, 147 k-points, bands at 4 k-points): 6 s on 4 vCPUs (Intel Xeon).", "Our DFT code, r²SCAN DFPT Γ-point phonons, permittivity and Born charges with their ground state (8 atoms, 256 k-points, further k-points of its own for the field's response): 48 s on 16 vCPUs (AMD EPYC).", "pydefect, finite-size charge corrections, 10 runs: 2 to 3 s each on 4 vCPUs, summing to 24 s.", "Its runs, timed or not, include those on the perfect crystal, and any on an element, but not those behind its hull of competing phases."]}}